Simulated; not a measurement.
{"material": "amorphous SiO₂/largely crystalline HfO₂ with an oxide layer of 75% Al and 25% Sn", "family": "dipole layers between amorphous silica and largely crystalline hafnia", "design": {"dopant": "Sn", "codopant": "Al", "share": 75}, "added_cations_1e14_per_cm2": {"Al": 5.44, "Sn": 1.81}, "method": "Learned potentials made this structure. NEP89 quenched the two films, and PET-MAD relaxed them, and then, with every mass set to 25 u, melted the middle of the stack at 5000 K, held it at 3200 K for 4.5 ps, cooled it to 1400 K in 9 ps and then to 100 K, and relaxed it. r²SCAN at 500 eV (PAW, Γ point, dipole correction) then relaxed it for up to 12 steps, towards 0.12 eV/Å. Atoms tagged 0 stayed where the potentials put them, and those tagged 2 moved as one body. The undoped stacks' and crystalline oxides' values were calculated beforehand in the DFT code, with the same PAW files. A threshold shift is the vacuum step of a blank, which is the same stack with a layer of HfO₂, less this stack's.", "check_against_measurements": "This method missed its check: for six elements, differences between mean shifts were 0.32 V off, where 0.25 was allowed and predicting no change gives 0.44. That supports a large change's direction, and not its size. The other quantities are unchecked. Measured with Al alone, in other stacks: +40 mV for each 10¹⁴/cm² (Suarez-Segovia et al., IEEE Electron Device Letters), and +0.12 V for 0.56 nm of its oxide (Zheng et al., IEEE Transactions on Electron Devices, 2022). No measured shift was compared for Sn.", "limits": "There is no silicon channel, gate metal or fixed charge, and the layer was put at the interface by hand. The potentials have no explicit long-range electrostatics. PET-MAD's energies favour large dipoles more than r²SCAN's do, so it probably exaggerates differences between layers. The slab's free faces can set its gap. The melt's height is fixed by an assumed volume for each oxide, which the added thickness mostly repeats.", "note": "This is one small glass. Its step scatters from glass to glass by 0.6 to 1.2 V, depending on the layer, so only the mean of many is a prediction. A state's shares are as the DFT code divides it among the atoms, and another division would give other shares.", "zero_of_the_shifts": "The blank only adds HfO₂ to HfO₂, which should shift nothing, yet its vacuum step lies 0.26 ± 0.05 V from that of the stack with no layer, for an unknown cause. So the zero of these shifts is unsure by about that much, and those from the blank were mostly more negative than the measured ones. This layer's mean shift is negative from the blank and positive from the stack with no layer, so the calculation doesn't show which way it moves a threshold.", "threshold_shift_of_all_cells_V": {"mean": -0.05, "standard_error": 0.076, "cells": 117, "mean_from_the_stack_with_no_layer": 0.253}, "r2SCAN": {"vacuum_step_hafnia_less_silica_eV": -1.257, "slab_gap_eV": 1.513, "highest_filled_state_shares": {"Si": 0.0, "O": 0.95, "Hf": 0.05, "Al": 0.0, "Sn": 0.0}, "lowest_empty_state_shares": {"Si": 0.01, "O": 0.54, "Hf": 0.02, "Al": 0.03, "Sn": 0.4}, "threshold_shift_V": -0.116, "largest_force_left_eV_per_angstrom": 0.782, "dopants": {"Al": {"effective_coordination_number": 3.82, "oxygen_bond_angstrom": 1.768, "share_of_its_oxygens_on_Si": 0.53, "share_of_its_oxygens_on_Hf": 0.32}, "Sn": {"effective_coordination_number": 4.99, "oxygen_bond_angstrom": 2.104, "share_of_its_oxygens_on_Si": 0.27, "share_of_its_oxygens_on_Hf": 0.55}}, "Si_O_Si_bridges": 42, "oxygens_on_one_Si": 12, "O_O_bonds": 0}, "structure_from_the_learned_potentials": {"cell_angstrom": [10.5, 10.5, 29.0], "elements": "Si Si Si O Si O Si O O O O Si Si Si Si O O Si O Si Si O O Si O Si O O Si O O Si O Si O Si Si O Si Si Si O O O O O O O O Si O O O O Si O O O O O O O O O O O O O O O O O O Hf Hf O O O O O O O O O Hf O O O O O O O O Hf O O O Hf O Hf O O Hf O Hf Hf Hf O O O Hf O O Hf Hf O O Hf O O Hf Hf O O O Hf Hf O O Hf Hf O Hf O O O O Hf Hf O O Hf O O O O O Al O O Sn Al O O O O Sn O Al O Al O Al O Al", "tags": "101111000111011101011101101001101000010001110000010101001001000001010111211112112111222122212111221211221122222222112222112121111211212112121221111111111111111111111", "positions_angstrom": [[3.474, 5.676, 11.244], [4.583, 10.281, 6.337], [7.135, 7.181, 11.156], [0.31, 8.731, 10.536], [10.407, 8.141, 14.528], [8.369, 3.79, 10.282], [7.96, 3.932, 8.723], [3.571, 0.845, 5.579], [2.392, 4.998, 7.841], [1.952, 10.443, 12.088], [6.09, 6.906, 9.902], [9.716, 5.152, 14.241], [2.43, 1.911, 6.096], [0.592, 9.487, 11.986], [4.93, 2.963, 10.685], [2.814, 0.857, 9.984], [4.439, 0.126, 7.94], [2.405, 1.358, 11.459], [9.932, 1.533, 7.595], [1.315, 3.888, 12.503], [8.024, 2.355, 10.998], [6.823, 8.684, 11.745], [4.771, 2.489, 9.118], [6.177, 9.546, 13.009], [4.649, 4.518, 10.939], [3.667, 1.329, 8.742], [3.222, 6.46, 9.845], [2.744, 3.464, 5.668], [8.448, 7.494, 6.894], [9.611, 6.774, 14.21], [5.361, 8.548, 13.919], [3.612, 7.319, 6.624], [10.487, 4.698, 15.555], [7.721, 10.218, 6.156], [0.664, 5.128, 5.975], [2.115, 6.365, 8.673], [6.062, 6.389, 8.363], [8.515, 2.19, 12.474], [2.249, 4.91, 6.216], [8.604, 1.15, 8.449], [9.87, 1.815, 5.992], [3.869, 2.216, 11.824], [3.866, 6.64, 12.421], [8.69, 7.149, 10.573], [9.361, 3.34, 5.654], [0.924, 1.578, 5.527], [7.606, 2.42, 8.264], [9.434, 7.773, 8.172], [8.337, 8.736, 5.853], [10.002, 7.55, 9.701], [4.711, 6.505, 7.502], [6.379, 2.424, 11.073], [7.852, 10.403, 7.768], [9.866, 10.408, 12.331], [9.651, 4.77, 6.398], [9.295, 4.494, 7.97], [0.651, 6.432, 9.371], [6.132, 10.405, 5.81], [3.072, 6.178, 5.568], [10.375, 4.549, 12.876], [4.128, 8.732, 6.038], [7.008, 7.414, 7.588], [8.808, 6.131, 6.063], [6.715, 4.896, 8.352], [2.352, 7.602, 7.634], [0.845, 8.425, 13.208], [8.712, 0.802, 5.412], [7.387, 10.294, 13.856], [2.51, 1.845, 7.723], [8.668, 1.126, 10.064], [6.962, 6.008, 12.231], [1.24, 2.456, 11.644], [8.69, 1.471, 23.514], [5.599, 8.342, 18.035], [8.553, 10.391, 19.44], [2.139, 3.592, 13.804], [2.146, 1.378, 19.261], [8.66, 3.222, 21.56], [9.418, 10.483, 17.59], [3.948, 1.95, 14.892], [1.006, 8.457, 23.588], [6.782, 9.904, 18.795], [1.732, 8.622, 19.664], [1.834, 3.993, 18.822], [4.815, 4.959, 22.044], [8.694, 8.463, 23.524], [8.658, 10.21, 21.568], [4.658, 4.76, 19.898], [5.935, 3.213, 21.748], [3.445, 1.464, 23.526], [8.663, 6.721, 21.559], [4.603, 1.338, 19.937], [0.69, 6.716, 21.759], [3.413, 3.144, 19.468], [6.686, 1.262, 16.375], [9.909, 4.935, 19.988], [3.446, 8.454, 23.514], [7.404, 6.712, 23.141], [0.849, 8.139, 15.85], [10.07, 4.967, 22.046], [6.91, 6.949, 18.654], [6.751, 8.8, 16.449], [7.399, 3.217, 23.14], [3.411, 6.693, 21.566], [8.67, 6.501, 19.446], [3.103, 10.01, 19.42], [10.07, 8.462, 22.057], [3.405, 10.216, 21.57], [3.406, 3.204, 21.561], [3.444, 4.95, 23.52], [10.071, 1.465, 22.053], [1.004, 1.465, 23.583], [1.001, 4.965, 23.578], [7.402, 10.214, 23.148], [5.884, 4.961, 18.261], [1.94, 6.631, 17.679], [0.683, 3.215, 21.762], [2.155, 10.211, 23.158], [6.255, 8.46, 23.572], [0.684, 10.212, 21.774], [8.779, 3.236, 19.421], [5.703, 1.2, 18.17], [6.249, 4.964, 23.57], [9.902, 1.428, 19.904], [8.691, 4.971, 23.511], [0.782, 4.852, 17.378], [8.0, 10.172, 15.95], [5.267, 0.336, 12.685], [7.413, 1.757, 19.171], [2.154, 6.707, 23.151], [0.71, 8.168, 18.044], [4.623, 8.628, 19.87], [4.814, 1.464, 22.05], [9.496, 8.482, 19.668], [6.252, 1.47, 23.573], [9.973, 3.149, 17.837], [5.369, 5.67, 14.578], [4.822, 8.458, 22.048], [0.689, 1.38, 17.862], [5.93, 10.214, 21.764], [7.161, 4.062, 16.975], [2.154, 3.211, 23.149], [5.936, 6.709, 21.75], [2.687, 4.625, 16.28], [3.367, 7.469, 15.305], [2.089, 4.881, 11.494], [9.455, 9.392, 14.83], [6.55, 4.968, 13.565], [4.819, 3.066, 17.957], [4.741, 6.481, 17.472], [7.484, 2.926, 15.42], [4.518, 7.053, 13.991], [6.167, 3.134, 13.814], [4.374, 10.122, 17.73], [1.655, 9.971, 17.525], [8.884, 1.551, 15.028], [2.607, 9.521, 15.455], [8.16, 4.602, 14.338], [8.851, 0.76, 13.404], [1.58, 2.174, 16.387], [4.918, 1.845, 13.492], [9.913, 6.482, 17.869], [3.268, 6.246, 16.55], [7.441, 4.743, 19.539], [2.694, 3.074, 15.351]]}, "structure_after_r2SCAN": {"cell_angstrom": [10.5, 10.5, 29.0], "elements": "Si Si Si O Si O Si O O O O Si Si Si Si O O Si O Si Si O O Si O Si O O Si O O Si O Si O Si Si O Si Si Si O O O O O O O O Si O O O O Si O O O O O O O O O O O O O O O O O O Hf Hf O O O O O O O O O Hf O O O O O O O O Hf O O O Hf O Hf O O Hf O Hf Hf Hf O O O Hf O O Hf Hf O O Hf O O Hf Hf O O O Hf Hf O O Hf Hf O Hf O O O O Hf Hf O O Hf O O O O O Al O O Sn Al O O O O Sn O Al O Al O Al O Al", "tags": "101111000111011101011101101001101000010001110000010101001001000001010111211112112111222122212111221211221122222222112222112121111211212112121221111111111111111111111", "positions_angstrom": [[3.478, 5.628, 11.298], [4.583, 10.281, 6.337], [7.208, 6.85, 11.181], [0.37, 8.721, 10.352], [10.825, 7.775, 14.318], [8.428, 3.722, 10.278], [7.96, 3.932, 8.723], [3.571, 0.845, 5.579], [2.392, 4.998, 7.841], [2.045, 10.286, 12.094], [6.127, 6.802, 9.942], [9.965, 4.697, 14.297], [2.43, 1.911, 6.096], [0.699, 9.313, 11.844], [4.953, 2.915, 10.682], [2.902, 0.662, 9.949], [4.439, 0.126, 7.94], [2.505, 1.172, 11.405], [9.932, 1.533, 7.595], [1.472, 3.578, 12.462], [8.051, 2.3, 11.003], [6.718, 8.143, 12.08], [4.771, 2.489, 9.118], [6.246, 9.352, 13.041], [4.597, 4.436, 10.988], [3.667, 1.329, 8.742], [3.173, 6.406, 9.911], [2.744, 3.464, 5.668], [8.448, 7.494, 6.894], [10.214, 6.28, 14.294], [5.017, 8.725, 13.993], [3.612, 7.319, 6.624], [10.691, 4.039, 15.547], [7.721, 10.218, 6.156], [0.664, 5.128, 5.975], [2.115, 6.365, 8.673], [6.062, 6.389, 8.363], [8.48, 1.979, 12.495], [2.249, 4.91, 6.216], [8.604, 1.15, 8.449], [9.87, 1.815, 5.992], [3.991, 1.993, 11.799], [3.963, 6.607, 12.45], [8.741, 7.083, 10.605], [9.361, 3.34, 5.654], [0.924, 1.578, 5.527], [7.606, 2.42, 8.264], [9.434, 7.773, 8.172], [8.337, 8.736, 5.853], [10.016, 7.495, 9.658], [4.711, 6.505, 7.502], [6.413, 2.468, 11.115], [7.852, 10.403, 7.768], [9.97, 10.184, 12.28], [9.651, 4.77, 6.398], [9.295, 4.494, 7.97], [0.642, 6.359, 9.356], [6.132, 10.405, 5.81], [3.072, 6.178, 5.568], [10.505, 4.044, 12.92], [4.128, 8.732, 6.038], [7.008, 7.414, 7.588], [8.808, 6.131, 6.063], [6.715, 4.896, 8.352], [2.352, 7.602, 7.634], [0.937, 8.063, 12.847], [8.712, 0.802, 5.412], [7.554, 9.908, 13.846], [2.51, 1.845, 7.723], [8.657, 1.073, 10.067], [7.161, 5.539, 12.105], [1.382, 2.324, 11.39], [9.115, 0.777, 23.219], [6.024, 7.606, 17.518], [8.988, 9.709, 19.188], [2.373, 2.984, 13.64], [2.533, 0.698, 19.1], [9.085, 2.528, 21.264], [10.061, 9.692, 17.417], [4.009, 1.036, 14.694], [1.43, 7.763, 23.292], [7.435, 9.256, 17.911], [2.03, 8.102, 19.284], [2.187, 3.209, 18.5], [5.24, 4.265, 21.749], [9.119, 7.77, 23.228], [9.082, 9.516, 21.272], [5.003, 4.068, 19.642], [6.359, 2.519, 21.452], [3.869, 0.77, 23.231], [9.088, 6.027, 21.263], [4.992, 0.62, 19.604], [1.115, 6.022, 21.463], [3.786, 2.436, 19.194], [6.954, 0.709, 16.082], [10.331, 4.292, 19.553], [3.871, 7.76, 23.219], [7.829, 6.018, 22.845], [1.492, 8.039, 15.423], [10.495, 4.274, 21.75], [7.328, 6.312, 18.28], [6.982, 7.979, 15.801], [7.824, 2.523, 22.845], [3.836, 5.999, 21.271], [9.055, 5.899, 19.181], [3.541, 9.361, 19.132], [10.495, 7.768, 21.762], [3.83, 9.522, 21.274], [3.83, 2.51, 21.265], [3.869, 4.256, 23.225], [10.496, 0.771, 21.757], [1.428, 0.771, 23.287], [1.426, 4.271, 23.283], [7.827, 9.52, 22.853], [6.274, 4.325, 18.147], [2.208, 6.093, 17.365], [1.107, 2.521, 21.466], [2.58, 9.517, 22.862], [6.68, 7.766, 23.276], [1.108, 9.518, 21.479], [9.027, 2.622, 19.129], [6.142, 0.621, 17.906], [6.674, 4.27, 23.274], [10.258, 0.773, 19.612], [9.116, 4.278, 23.216], [1.027, 4.322, 17.322], [8.232, 9.501, 15.882], [5.634, 0.171, 12.418], [7.756, 1.016, 19.055], [2.579, 6.013, 22.856], [1.037, 7.731, 17.646], [5.124, 8.076, 19.369], [5.238, 0.77, 21.755], [9.86, 7.839, 19.458], [6.676, 0.776, 23.278], [10.308, 2.462, 17.626], [5.615, 5.514, 14.428], [5.247, 7.764, 21.752], [1.041, 0.828, 17.736], [6.354, 9.52, 21.468], [7.738, 3.264, 17.1], [2.579, 2.517, 22.854], [6.361, 6.015, 21.454], [2.966, 4.037, 16.047], [3.914, 7.212, 15.537], [2.139, 4.834, 11.723], [9.646, 8.746, 14.767], [6.77, 4.637, 13.541], [5.209, 2.431, 17.68], [5.096, 5.724, 17.285], [7.816, 2.427, 15.313], [4.746, 6.914, 13.963], [6.224, 2.822, 13.954], [4.842, 9.537, 17.179], [2.337, 9.443, 17.22], [9.212, 1.072, 14.943], [3.547, 9.302, 15.545], [8.346, 4.285, 14.399], [8.922, 0.494, 13.299], [1.869, 1.421, 16.14], [5.083, 1.517, 13.347], [10.24, 6.042, 17.56], [3.6, 5.641, 16.388], [7.78, 4.191, 19.492], [2.859, 2.448, 15.195]]}, "run_times": ["melt and quench of 2 cells with the learned potential PET-MAD, 64 runs (165 atoms): 2,051 to 6,573 s each on 4 vCPUs (AMD EPYC, Intel Xeon).", "r²SCAN relaxation, 127 runs (165 atoms): 98 to 1,062 s each on 16 vCPUs (AMD EPYC, Intel Xeon).", "HSE06 single point, 3 runs (165 atoms): 389 to 684 s each on 16 vCPUs (AMD EPYC)."]}